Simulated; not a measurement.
{"step": "CH3C(CH2)CH3* → CH3C(CH2)CH2* + H*", "face": "ε-TaN(10-11)", "about": "Part of a network of reactions for the thermal atomic layer deposition of TaN on itself. The slab was cut from the crystal at rev-vdW-DF2's lattice (a = 5.210, c = 2.913 Å), and is 9.2 Å thick, with its lowest 58% of atoms held and N outermost. In rev-vdW-DF2 it had the lowest surface energy of 12 endings with the film's own formula, of 4 low-index faces that aren't polar, each in its smallest cell. In rev-vdW-DF2's tests of this slab with Cl, CO and an adatom, a finer k-mesh than the energies' moved an energy of adsorption by up to 0.02 eV (0.7%), a wider cell (where the site was the same) by 0.006 eV (0.3%), and more held layers by 0.03 eV (1.1%), where the percentages are of those energies' mean size. Vibrations are taken on a rigid slab, so by the reduced mass the stretch of a bond to one of its N, other than H's, can be a quarter or more too low. The film is taken to be this form of the crystal, though it may grow in another, or be amorphous.", "method": "Plane-wave PAW DFT in our DFT code. rev-vdW-DF2 made the structures and vibrations, from starts that learned potentials proposed, and r²SCAN+rVV10, optB88-vdW and RPBE are single points on those structures. optB88-vdW is close kin to rev-vdW-DF2, so their agreement shows little, and RPBE has no dispersion, so it binds large fragments too weakly. A star marks what is adsorbed. Each fragment is alone in its cell on a clean face, where a film that grows is crowded and rough. Energies are electronic, with no zero-point energy unless they say so. The slab is Ta48N48, with its lowest 56 atoms held, in a cell of 1.12 nm² by 25 Å, with a dipole correction. Its k-mesh is 2×2 shifted for structures and 3×3 shifted for energies, which are extrapolated from a Gaussian smearing of 0.2 eV. Each energy had a search for lower electronic states. rev-vdW-DF2's also tested for a magnet, and the other methods have spin only where it found one. Wavenumbers are with the slab held still, so by the reduced mass the stretch of a bond to one of its atoms is too low, by up to about half where that atom is much the lighter. Reactants and products are each at their lowest found, and apart, from runs that aren't among those timed here. Free molecules and solids were relaxed in rev-vdW-DF2 too, in cells and meshes of their own, and each method has one cutoff for them and the slab. Atoms count as bonded within 1.22 times the sum of their covalent radii plus 0.1 Å, and hollows of different stacking aren't told apart.", "search": "The learned potential PET-MAD began 18 scans and 40 guesses with the bonds half made, and refined the lowest, which it also tried at 24 other places. Another learned potential climbed from 32 copies of the lowest tops. DFT tried 2 of the lowest paths, and a lower one may exist. Moves between sites and conformers are taken to be faster than the step. One calculator jumped between all these structures, which is the likely cause of any warning on its trajectory's energy.", "known_errors": ["Against 15 barriers of small molecules on Ru, Rh, Ir and NiAl, derived from measurements (three are those of functionals that match molecular beams, one of them RPBE), the mean absolute error was 0.41 eV (46% of the mean size) in rev-vdW-DF2, 0.50 (55%) in r²SCAN+rVV10, 0.35 (39%) in optB88-vdW and 0.16 (18%) in RPBE. On average rev-vdW-DF2 put the 7 from the gas 0.56 eV (77%) too low, the 5 splittings on the surface 0.29 eV (31%) too low and the 3 recombinations 0.28 eV (22%) too high. In rev-vdW-DF2, 29 differences between them of over 0.2 eV (0.87 on average) were 58% off, and 86% had the right sign. So rev-vdW-DF2 missed our pass mark (0.2 eV and 25%, with differences under 50% off and 85% right in sign). RPBE met it. Trends between faces are barely tested. No measured case had a halogen, a precursor or a large ligand, or was on Mo or a silicide.", "A random 162 steps were searched again on PET-MAD alone, about three times as hard and from another seed. In rev-vdW-DF2 its top was over 0.1 eV lower (about 14% of a typical barrier) in 24, and that much higher in 11. Only 10 of the lower ones were converged saddles that lead to the products, and those were at most 0.5 eV lower.", "As a test of the program alone, VASP made r²SCAN+rVV10 single points on the same structures for 1099 steps of smaller fragments without spin. Its barriers differed from our DFT code's by a mean 0.004 eV (0.6% of their mean size), and by at most 0.03."], "outcome": "The top is a saddle that was converged on DFT's forces, with a negative curvature along its mode. DFT relaxations from its two sides gave the structures before and after it. Those could stop at 0.05 eV/Å, so either may be a shelf and no true minimum.", "top_above_the_reactants_eV": {"rev-vdW-DF2": 0.59, "r²SCAN+rVV10": 0.68, "optB88-vdW": 0.6, "RPBE": 0.56, "range": "0.12 eV, 20% of their mean size (0.09 eV without RPBE)"}, "top_above_the_free_molecule_eV": {"rev-vdW-DF2": -1.33, "r²SCAN+rVV10": -1.54, "optB88-vdW": -1.3, "RPBE": -0.01, "range": "1.53 eV, 146% of their mean size (0.24 eV without RPBE)", "signs": "too near zero to tell"}, "reaction_energy_eV": {"rev-vdW-DF2": -0.63, "r²SCAN+rVV10": -0.64, "optB88-vdW": -0.63, "RPBE": -0.52, "range": "0.12 eV, 20% of their mean size (0.01 eV without RPBE)", "signs": "agree"}, "rates": {"about": "By transition-state theory, at kT/h over the highest in free energy of the top and the two sides, with no tunnelling, diffusion or count of equivalent paths. Where two fragments meet, a constant is per site, and is to be multiplied by both coverages. The adsorbate's atoms vibrate harmonically on a rigid slab, with imaginary modes and those under 50 cm⁻¹ raised to that, which understates the entropy of what is loosely bound.", "°C": [200, 300, 400], "forward": {"rev-vdW-DF2_zero_point_change_to_the_top_eV": -0.11, "rev-vdW-DF2_prefactor_over_the_top_at_300_°C_per_s": "6.4e+12", "log10_rate_constant_per_s": {"rev-vdW-DF2": [7.7, 8.6, 9.3], "r²SCAN+rVV10": [6.7, 7.8, 8.6], "optB88-vdW": [7.6, 8.5, 9.2], "RPBE": [8.0, 8.9, 9.5], "range": [1.3, 1.1, 0.9], "range_without_RPBE": [1.0, 0.8, 0.7]}}, "backward": {"rev-vdW-DF2_zero_point_change_to_the_top_eV": 0.0, "rev-vdW-DF2_prefactor_over_the_top_at_300_°C_per_s": "2.5e+13", "log10_rate_constant_per_s": {"rev-vdW-DF2": [0.3, 2.7, 4.3], "r²SCAN+rVV10": [-0.7, 1.8, 3.6], "optB88-vdW": [0.3, 2.6, 4.3], "RPBE": [1.9, 3.9, 5.4], "range": [2.6, 2.1, 1.8], "range_without_RPBE": [1.0, 0.9, 0.7]}}, "from_the_gas": {"about": "Of an ideal gas that is trapped at every collision, and then either leaves or takes this step, on 15 sites a nm².", "collisions_per_site_and_s_at_10_Pa": [11000.0, 9800.0, 9000.0], "log10_chance_per_collision": {"rev-vdW-DF2": [0.0, 0.0, 0.0], "r²SCAN+rVV10": [0.0, 0.0, 0.0], "optB88-vdW": [0.0, 0.0, 0.0], "RPBE": [-4.4, -4.6, -4.6], "range": [4.4, 4.6, 4.6], "range_without_RPBE": [0.0, 0.0, 0.0]}}}, "in_rev-vdW-DF2": {"apart": {"CH3C(CH2)CH3*": "C to 2 Ta (×2); C to 1 Ta; H to 1 Ta", "CH3C(CH2)CH2*": "C to 2 Ta (×2); C to 1 Ta (×2); H to 1 Ta", "H*": "H to 2 Ta"}, "along_the_path": {"before": {"eV_against_the_top_on_the_structures_mesh": -0.58, "parting_C9–H11_Å": 1.13, "bonded": "C to 2 Ta (×2); C to 1 Ta; H to 1 Ta"}, "top": {"eV_against_the_top_on_the_structures_mesh": 0.0, "parting_C9–H11_Å": 1.6, "bonded": "C to 2 Ta; C to 1 Ta (×2); H to 1 Ta"}, "after": {"eV_against_the_top_on_the_structures_mesh": -0.6, "parting_C9–H11_Å": 2.63, "bonded": "C to 2 Ta; C to 1 Ta (×2); H to 3 Ta"}}, "at_the_top": {"bonds_to_the_slab_Å": {"C1–Ta(s)": [2.34, 2.6], "C4–Ta(s)": [2.29], "C9–Ta(s)": [2.38], "H11–Ta(s)": [1.92]}, "own_bonds_Å": {"C1–C4": 1.48, "C4–C5": 1.51, "C4–C9": 1.45}, "bader_charge_e": -0.89, "bader_charges_e": {"C1": -0.43, "C4": -0.2, "C5": 0.04, "C9": -0.17}, "work_function_eV": {"clean": 4.28, "with_it": 3.94}, "d_band_centre_of_the_bonded_atoms_when_clean_eV": 0.93, "largest_move_of_a_slab_atom_Å": 0.13, "wavenumbers_cm-1": "986i 85 130 197 209 281 295 375 409 421 531 680 694 779 940 954 986 1008 1030 1042 1089 1262 1293 1352 1364 1406 1407 1435 1465 2869 2913 2939 2987 3018 3025 3070", "structure_Å": "C1 0.00 0.00 1.09; H2 0.95 0.39 1.50; H3 -0.05 -1.09 1.21; C4 -1.24 0.63 1.59; C5 -2.32 -0.21 2.24; H6 -2.05 -0.38 3.30; H7 -2.40 -1.21 1.77; H8 -3.30 0.27 2.19; C9 -1.21 2.06 1.84; H10 -0.29 2.51 2.21; H11 -1.31 3.08 0.61; H12 -2.13 2.46 2.29; Ta(s) 0.49 -1.11 -1.21; Ta(s) -0.81 1.56 -0.45"}}, "notes": ["No barrier was sought between the gas and its adsorbed state."], "run_times": ["a search for a fragment's poses with the learned potential PET-MAD (108 atoms): 613 s on 16 vCPUs (Intel Xeon).", "a search for a step's saddles with the learned potential PET-MAD (108 atoms): 801 s on 16 vCPUs (AMD EPYC).", "rev-vdW-DF2 search for a saddle and its ends in our DFT code, with the learned potential PET-MAD choosing the steps (108 atoms): 4,859 s on 16 vCPUs (Intel Xeon).", "rev-vdW-DF2 relaxation of a slab in our DFT code (96 atoms): 72 s on 16 vCPUs (AMD EPYC).", "rev-vdW-DF2 single point on a slab in our DFT code, with a search for lower electronic states, 3 runs (96 to 108 atoms): 51 to 1,028 s each on 16 vCPUs (AMD EPYC, Intel Xeon).", "r²SCAN+rVV10 single point on a slab in our DFT code, with a search for lower electronic states, 2 runs (96 to 108 atoms): 514 to 839 s each on 16 vCPUs (Intel Xeon).", "optB88-vdW single point on a slab in our DFT code, with a search for lower electronic states, 2 runs (96 to 108 atoms): 78 to 98 s each on 16 vCPUs (AMD EPYC).", "RPBE single point on a slab in our DFT code, with a search for lower electronic states, 2 runs (96 to 108 atoms): 122 to 153 s each on 16 vCPUs (AMD EPYC, Intel Xeon).", "searches for saddles and their ends with a learned potential, and not DFT (108 atoms): 25 s on one shared H100.", "rev-vdW-DF2 force constants of an adsorbate by finite differences in our DFT code, 2 runs (108 atoms): 747 to 3,299 s each on 16 vCPUs (AMD EPYC, Intel Xeon)."]}